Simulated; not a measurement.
{"formula": "Y5ScMg4", "space_group": "P4/mmm", "property": "surface energy and work function", "of": {"face": "(0 0 1)", "terminations": ["Y, with Mg at 1.94 Å, Y at 3.90 Å, Mg at 5.85 Å and Y at 7.80 Å beneath it as cut", "Mg, with Y at 1.99 Å and Sc at 4.09 Å beneath it as cut"]}, "method": {"name": "r²SCAN on a slab", "program": "dft", "known_error": "In our r²SCAN tests on four faces of Fe and Ni, work functions were 0.25 to 1.0 eV too low, and Fe's mean surface energy matched measurement; other magnets' are untested."}, "notes": ["The slab was started in the crystal's magnetic order, and no other was tried at the face.", "The surface stress is rough: in our test on one face of a metal, it went from 0.8 to 1.9 N/m with the mesh and the thickness.", "The moments are sizes, for each element's outermost atoms, however deep those lie. Each is within a sphere whose radius is about 0.4 of its atom's shortest bond, so a change in that bond at the face changes the value by that alone.", "The cut breaks 28.4 Y–Mg (3.31 Å) bonds per nm², for the two new faces together.", "The slab's two sides differ, so its energy and stress are their means, and any pair of numbers is in the order of the terminations.", "The slab is bare and stoichiometric. A learned potential (PET-OMat) chose its cut and starting positions, from which r²SCAN relaxed it, with its middle held. A reconstruction may have been missed, and no other thickness was tried.", "The remaining notes are on the crystal's structure and ground state.", "r²SCAN can give a metal moments that are too large, or that the real one lacks, and can choose the wrong order."], "structure": {"cell": {"a": 3.753, "c": 19.921}, "sites": [["Y", "1a", 0, 0, 0], ["Y", "2g", 0, 0, 0.1957], ["Y", "2g", 0, 0, 0.3947], ["Sc", "1d", 0.5, 0.5, 0.5], ["Mg", "2h", 0.5, 0.5, 0.0982], ["Mg", "2h", 0.5, 0.5, 0.2949]], "relaxed_in": "r²SCAN", "starting_structure": "a calculated one from the Alexandria database", "slab": {"atoms": 20, "thickness_A": 39.8, "surface_cell": {"a": 3.75, "b": 3.75, "gamma": 90.0}}}, "values": {"mean_surface_energy_J_per_m2": 1.0, "work_function_eV": [2.99, 3.46], "mean_tensile_surface_stress_averaged_over_directions_N_per_m": 1.2, "outer_atoms_move_out_from_slab_middle_A": [{"Y": -0.13}, {"Mg": 0.02}], "moment_within_spheres_of_topmost_atoms_μB": [{"Sc": 0.39}, {"Sc": 0.36}], "their_moment_within_spheres_in_the_crystal_μB": [{"Sc": 0.4}, {"Sc": 0.4}]}, "ground_state": {"method": "r²SCAN", "program": "dft", "energy_above_hull_meV_per_atom": 21, "magnetic_order": "antiferromagnetic"}, "notes_on_the_results": {"notes": ["Another cut of this face gives 0.9 J/m², as the mean of its two sides."]}, "run_times": {"this_property": ["The learned potential PET-OMat, first guess at the structure, which DFT may not use (20 atoms): 12 s on 4 vCPUs (AMD EPYC).", "The learned potential PET-OMat, screening and relaxations of candidate slabs, 4 runs: from 24 s (at most 96 atoms, 1 face) to 3.2 min (at most 96 atoms, 11 faces) on 16 vCPUs (Intel Xeon), summing to 5.4 min.", "r²SCAN relaxation in a fixed cell, 8 runs (spin-polarised, cell with vacuum): from 3.5 min (20 atoms, 100 k-points, 4 steps) to 55 min (60 atoms, 10 k-points, 6 steps) on 16 vCPUs (Intel Xeon), summing to 2.1 h.", "r²SCAN single point, 9 runs (spin-polarised): from 81 s (20 atoms, 450 k-points) to 40 min (60 atoms, 30 k-points, cell with vacuum) on 16 vCPUs (Intel Xeon), summing to 1.9 h.", "Together these used 66 vCPU-hours.", "These runs were for 6 cuts of its faces together."]}}